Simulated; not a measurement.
{"material": "amorphous SiO₂/largely crystalline HfO₂ with an oxide layer of 75% Mg and 25% Ta", "family": "dipole layers between amorphous silica and largely crystalline hafnia", "design": {"dopant": "Mg", "codopant": "Ta", "share": 25}, "added_cations_1e14_per_cm2": {"Mg": 5.44, "Ta": 1.81}, "method": "Learned potentials made this structure. NEP89 quenched the two films, and PET-MAD relaxed them, and then, with every mass set to 25 u, melted the middle of the stack at 5000 K, held it at 3200 K for 4.5 ps, cooled it to 1400 K in 9 ps and then to 100 K, and relaxed it. r²SCAN at 500 eV (PAW, Γ point, dipole correction) then relaxed it for up to 12 steps, towards 0.12 eV/Å. Atoms tagged 0 stayed where the potentials put them, and those tagged 2 moved as one body. The undoped stacks' and crystalline oxides' values were calculated beforehand in the DFT code, with the same PAW files. A threshold shift is the vacuum step of a blank, which is the same stack with a layer of HfO₂, less this stack's.", "check_against_measurements": "This method missed its check: for six elements, differences between mean shifts were 0.32 V off, where 0.25 was allowed and predicting no change gives 0.44. That supports a large change's direction, and not its size. The other quantities are unchecked.", "limits": "There is no silicon channel, gate metal or fixed charge, and the layer was put at the interface by hand. The potentials have no explicit long-range electrostatics. PET-MAD's energies favour large dipoles more than r²SCAN's do, so it probably exaggerates differences between layers. The slab's free faces can set its gap. The melt's height is fixed by an assumed volume for each oxide, which the added thickness mostly repeats.", "note": "This is one small glass. Its step scatters from glass to glass by 0.6 to 1.2 V, depending on the layer, so only the mean of many is a prediction. A state's shares are as the DFT code divides it among the atoms, and another division would give other shares.", "zero_of_the_shifts": "The blank only adds HfO₂ to HfO₂, which should shift nothing, yet its vacuum step lies 0.26 ± 0.05 V from that of the stack with no layer, for an unknown cause. So the zero of these shifts is unsure by about that much, and those from the blank were mostly more negative than the measured ones.", "threshold_shift_of_all_cells_V": {"mean": -0.267, "standard_error": 0.081, "cells": 128, "mean_from_the_stack_with_no_layer": -0.003}, "r2SCAN": {"vacuum_step_hafnia_less_silica_eV": -1.087, "slab_gap_eV": 3.844, "highest_filled_state_shares": {"O": 0.95, "Si": 0.0, "Hf": 0.05, "Mg": 0.0, "Ta": 0.0}, "lowest_empty_state_shares": {"O": 0.35, "Si": 0.0, "Hf": 0.14, "Mg": 0.01, "Ta": 0.5}, "threshold_shift_V": -0.743, "largest_force_left_eV_per_angstrom": 0.091, "dopants": {"Mg": {"effective_coordination_number": 3.81, "oxygen_bond_angstrom": 2.009, "share_of_its_oxygens_on_Si": 0.41, "share_of_its_oxygens_on_Hf": 0.77}, "Ta": {"effective_coordination_number": 5.08, "oxygen_bond_angstrom": 1.957, "share_of_its_oxygens_on_Si": 0.09, "share_of_its_oxygens_on_Hf": 0.82}}, "Si_O_Si_bridges": 43, "oxygens_on_one_Si": 10, "O_O_bonds": 0}, "structure_from_the_learned_potentials": {"cell_angstrom": [10.5, 10.5, 28.0], "elements": "O O Si O O Si O O O O Si Si O Si O O Si Si Si O Si O O O Si Si O O O O Si Si O O O O Si O O O O O Si O Si Si O Si O O O O Si O O O O O O O O Si O Si Si Si O O Si O O O O O Hf O O O O O O Hf Hf Hf Hf O Hf Hf O O O O O O O Hf O Hf O O O O O O Hf O Hf Hf O O Hf O Hf O O O O O Hf Hf Hf O O Hf O O O Hf O O O Hf Hf O O Hf O O O O Hf Hf O O Mg O O O O Mg Mg Ta O O Ta O Mg O O Mg O O Mg", "tags": "1001110011011110011100101001010001101000000101000011000101100111111101012112212121111221111122222121122112221122212211111111222211122122121122221111111111111111111", "positions_angstrom": [[0.155, 8.726, 12.865], [4.109, 6.675, 7.152], [1.584, 4.051, 7.676], [8.774, 10.005, 11.811], [6.915, 4.426, 10.804], [1.543, 4.746, 10.848], [2.352, 7.379, 5.399], [8.678, 5.124, 7.293], [3.187, 2.138, 9.604], [8.847, 3.422, 9.403], [1.629, 8.667, 6.12], [9.632, 7.704, 13.635], [0.56, 0.687, 11.668], [1.723, 8.862, 9.341], [6.181, 10.286, 12.001], [1.655, 8.47, 7.746], [7.398, 9.168, 8.208], [2.943, 0.075, 13.871], [7.493, 0.075, 11.032], [0.139, 4.961, 11.531], [3.836, 0.393, 5.977], [2.869, 3.189, 7.208], [3.717, 7.575, 12.774], [0.127, 3.354, 7.511], [3.608, 7.105, 11.261], [7.943, 5.652, 5.928], [7.91, 9.407, 5.108], [0.353, 8.868, 10.256], [6.96, 10.434, 7.288], [2.944, 8.089, 10.103], [5.672, 6.67, 7.572], [6.789, 10.482, 5.668], [5.194, 10.15, 5.427], [2.074, 10.426, 9.237], [3.381, 10.221, 12.344], [5.534, 3.272, 6.334], [10.39, 9.774, 11.577], [0.074, 8.82, 5.632], [6.182, 8.06, 8.268], [6.534, 6.389, 6.241], [7.602, 4.289, 5.056], [2.514, 9.981, 5.725], [3.943, 3.288, 5.978], [4.615, 0.053, 10.041], [9.007, 8.393, 5.834], [4.697, 0.338, 11.628], [3.984, 0.674, 7.583], [2.973, 6.073, 6.146], [8.116, 2.613, 6.959], [3.692, 1.853, 5.223], [8.52, 6.763, 12.87], [1.622, 4.434, 9.273], [9.042, 3.619, 7.807], [3.614, 4.779, 5.324], [7.008, 1.477, 5.023], [5.108, 6.58, 10.766], [8.846, 6.849, 5.282], [0.258, 6.591, 14.122], [8.754, 3.248, 12.184], [8.65, 8.45, 7.433], [5.913, 5.393, 8.54], [3.464, 0.663, 9.071], [7.402, 1.656, 10.663], [7.986, 3.178, 10.758], [3.635, 2.906, 10.917], [5.64, 5.178, 10.132], [8.768, 4.978, 15.032], [4.429, 4.164, 10.393], [7.038, 2.917, 5.793], [7.572, 9.7, 9.686], [1.665, 5.462, 6.897], [2.223, 3.382, 11.628], [0.489, 5.983, 22.97], [1.894, 4.716, 17.662], [7.894, 5.787, 16.718], [8.129, 7.724, 20.962], [5.408, 0.729, 21.157], [6.313, 6.315, 15.531], [8.173, 2.472, 22.916], [4.834, 9.361, 19.396], [0.483, 2.483, 22.976], [10.093, 7.739, 18.371], [3.226, 7.886, 18.743], [6.246, 3.994, 18.88], [0.648, 5.184, 15.782], [0.482, 9.485, 22.977], [6.881, 4.223, 22.543], [3.169, 3.174, 17.98], [7.569, 3.848, 17.266], [0.446, 3.687, 14.226], [7.062, 2.037, 18.814], [4.29, 6.292, 19.374], [8.129, 4.221, 20.958], [8.173, 9.469, 22.922], [5.408, 4.228, 21.153], [1.631, 7.734, 22.548], [0.158, 0.731, 21.16], [8.776, 2.187, 17.52], [2.879, 7.74, 20.961], [4.637, 2.434, 19.316], [10.023, 9.545, 19.385], [8.129, 0.72, 20.964], [5.408, 7.732, 21.155], [2.369, 9.842, 18.42], [4.407, 5.625, 15.892], [0.156, 7.733, 21.161], [4.293, 2.479, 21.442], [6.879, 7.724, 22.546], [4.323, 0.642, 14.568], [1.874, 1.284, 14.028], [1.629, 0.733, 22.551], [8.178, 5.968, 22.917], [9.544, 2.478, 21.445], [4.477, 4.294, 14.577], [5.732, 2.477, 22.97], [2.924, 9.485, 22.921], [1.455, 7.278, 18.336], [0.118, 1.124, 17.248], [4.492, 9.612, 16.034], [9.443, 4.842, 13.179], [0.381, 4.167, 18.91], [7.904, 7.75, 17.616], [8.159, 0.784, 16.209], [0.943, 0.506, 18.94], [2.88, 4.231, 20.957], [2.93, 5.984, 22.912], [2.927, 2.486, 22.919], [9.546, 5.977, 21.444], [10.234, 3.632, 16.993], [4.81, 4.338, 17.447], [9.633, 2.568, 19.338], [9.542, 9.48, 21.448], [6.878, 0.724, 22.548], [7.106, 9.979, 18.205], [5.736, 5.977, 22.967], [4.296, 5.98, 21.439], [1.687, 2.485, 19.136], [0.158, 4.228, 21.159], [4.138, 7.826, 16.898], [9.893, 9.11, 16.815], [1.634, 4.231, 22.546], [4.292, 9.481, 21.446], [5.731, 9.476, 22.974], [2.879, 0.738, 20.964], [0.943, 2.027, 15.699], [2.748, 2.447, 16.273], [2.526, 5.908, 11.278], [9.909, 6.365, 16.787], [9.81, 5.859, 19.352], [6.864, 7.602, 14.141], [2.194, 7.47, 13.994], [8.124, 9.405, 16.446], [2.459, 6.062, 15.385], [8.61, 8.436, 14.683], [5.764, 0.557, 18.892], [4.508, 1.968, 11.923], [0.83, 2.28, 12.653], [6.279, 9.095, 15.43], [6.927, 5.791, 18.7], [6.624, 7.645, 19.278], [4.804, 0.643, 17.311], [2.728, 9.26, 14.809], [3.856, 2.536, 14.672]]}, "structure_after_r2SCAN": {"cell_angstrom": [10.5, 10.5, 28.0], "elements": "O O Si O O Si O O O O Si Si O Si O O Si Si Si O Si O O O Si Si O O O O Si Si O O O O Si O O O O O Si O Si Si O Si O O O O Si O O O O O O O O Si O Si Si Si O O Si O O O O O Hf O O O O O O Hf Hf Hf Hf O Hf Hf O O O O O O O Hf O Hf O O O O O O Hf O Hf Hf O O Hf O Hf O O O O O Hf Hf Hf O O Hf O O O Hf O O O Hf Hf O O Hf O O O O Hf Hf O O Mg O O O O Mg Mg Ta O O Ta O Mg O O Mg O O Mg", "tags": "1001110011011110011100101001010001101000000101000011000101100111111101012112212121111221111122222121122112221122212211111111222211122122121122221111111111111111111", "positions_angstrom": [[0.344, 8.821, 12.783], [4.109, 6.675, 7.152], [1.584, 4.051, 7.676], [8.862, 10.042, 11.783], [6.991, 4.484, 10.804], [1.662, 4.761, 10.824], [2.352, 7.379, 5.399], [8.678, 5.124, 7.293], [3.304, 2.152, 9.611], [8.869, 3.431, 9.398], [1.629, 8.667, 6.12], [9.928, 7.737, 13.572], [0.623, 0.774, 11.571], [1.759, 8.888, 9.323], [6.272, 10.297, 12.003], [1.655, 8.47, 7.746], [7.398, 9.168, 8.208], [3.113, 0.068, 13.899], [7.569, 0.108, 11.024], [0.24, 4.981, 11.459], [3.836, 0.393, 5.977], [2.869, 3.189, 7.208], [3.872, 7.634, 12.703], [0.127, 3.354, 7.511], [3.693, 7.148, 11.209], [7.943, 5.652, 5.928], [7.91, 9.407, 5.108], [0.376, 8.917, 10.2], [6.96, 10.434, 7.288], [2.989, 8.115, 10.067], [5.672, 6.67, 7.572], [6.789, 10.482, 5.668], [5.194, 10.15, 5.427], [2.134, 10.446, 9.244], [3.479, 10.231, 12.347], [5.534, 3.272, 6.334], [10.48, 9.848, 11.52], [0.074, 8.82, 5.632], [6.182, 8.06, 8.268], [6.534, 6.389, 6.241], [7.602, 4.289, 5.056], [2.514, 9.981, 5.725], [3.943, 3.288, 5.978], [4.694, 0.06, 10.042], [9.007, 8.393, 5.834], [4.788, 0.339, 11.63], [3.984, 0.674, 7.583], [2.973, 6.073, 6.146], [8.116, 2.613, 6.959], [3.692, 1.853, 5.223], [8.788, 6.803, 12.842], [1.706, 4.424, 9.258], [9.042, 3.619, 7.807], [3.614, 4.779, 5.324], [7.008, 1.477, 5.023], [5.187, 6.631, 10.71], [8.846, 6.849, 5.282], [0.58, 6.666, 14.055], [8.796, 3.301, 12.192], [8.65, 8.45, 7.433], [5.913, 5.393, 8.54], [3.529, 0.668, 9.088], [7.443, 1.695, 10.684], [8.034, 3.217, 10.77], [3.74, 2.919, 10.923], [5.708, 5.212, 10.136], [9.11, 5.039, 15.01], [4.523, 4.183, 10.425], [7.038, 2.917, 5.793], [7.598, 9.732, 9.674], [1.665, 5.462, 6.897], [2.339, 3.41, 11.622], [0.92, 6.036, 22.852], [2.325, 4.769, 17.609], [8.272, 5.894, 16.662], [8.56, 7.777, 20.843], [5.839, 0.782, 21.038], [6.683, 6.404, 15.469], [8.604, 2.525, 22.798], [5.302, 9.4, 19.258], [0.914, 2.536, 22.857], [10.498, 7.797, 18.263], [3.64, 7.918, 18.624], [6.647, 4.074, 18.781], [0.982, 5.208, 15.656], [0.912, 9.538, 22.858], [7.312, 4.276, 22.425], [3.578, 3.213, 17.818], [8.021, 3.942, 17.224], [0.698, 3.729, 14.101], [7.468, 2.128, 18.73], [4.705, 6.323, 19.257], [8.56, 4.274, 20.84], [8.604, 9.522, 22.804], [5.839, 4.282, 21.035], [2.062, 7.787, 22.429], [0.589, 0.784, 21.041], [9.176, 2.243, 17.44], [3.31, 7.793, 20.842], [5.046, 2.502, 19.204], [10.487, 9.594, 19.28], [8.56, 0.773, 20.845], [5.839, 7.785, 21.037], [2.847, 9.91, 18.254], [4.801, 5.66, 15.777], [0.587, 7.786, 21.042], [4.724, 2.532, 21.324], [7.31, 7.777, 22.428], [4.525, 0.67, 14.506], [1.958, 1.174, 14.03], [2.06, 0.786, 22.432], [8.609, 6.021, 22.798], [9.975, 2.531, 21.327], [4.971, 4.374, 14.42], [6.163, 2.53, 22.852], [3.355, 9.538, 22.803], [1.86, 7.354, 18.223], [0.522, 1.152, 17.21], [4.815, 9.682, 15.995], [9.63, 4.841, 13.128], [0.811, 4.213, 18.809], [8.283, 7.863, 17.55], [8.605, 0.882, 16.054], [1.405, 0.543, 18.852], [3.311, 4.284, 20.839], [3.36, 6.037, 22.793], [3.358, 2.54, 22.801], [9.977, 6.03, 21.326], [10.674, 3.644, 16.872], [5.224, 4.375, 17.309], [10.058, 2.628, 19.237], [9.973, 9.533, 21.33], [7.309, 0.777, 22.43], [7.547, 10.143, 18.069], [6.167, 6.03, 22.849], [4.727, 6.033, 21.321], [2.129, 2.522, 19.006], [0.589, 4.281, 21.041], [4.528, 7.844, 16.781], [10.278, 9.174, 16.709], [2.065, 4.284, 22.427], [4.723, 9.534, 21.328], [6.162, 9.53, 22.856], [3.31, 0.791, 20.846], [1.277, 2.088, 15.658], [3.122, 2.619, 16.053], [2.634, 5.933, 11.247], [10.3, 6.408, 16.711], [10.234, 5.908, 19.239], [7.192, 7.703, 14.089], [2.487, 7.494, 14.016], [8.516, 9.508, 16.348], [2.821, 6.019, 15.282], [8.938, 8.478, 14.64], [6.167, 0.657, 18.787], [4.604, 1.978, 11.944], [1.026, 2.253, 12.662], [6.607, 9.218, 15.363], [7.321, 5.876, 18.62], [6.987, 7.719, 19.18], [5.199, 0.766, 17.207], [3.016, 9.25, 14.844], [4.358, 2.614, 14.521]]}, "run_times": ["melt and quench of 2 cells with the learned potential PET-MAD, 64 runs (163 atoms): 2,509 to 5,820 s each on 4 vCPUs (AMD EPYC, Intel Xeon).", "r²SCAN relaxation, 128 runs (163 atoms): 96 to 949 s each on 16 vCPUs (AMD EPYC, Intel Xeon).", "HSE06 single point, 4 runs (163 atoms): 372 to 1,101 s each on 16 vCPUs (AMD EPYC, Intel Xeon)."]}